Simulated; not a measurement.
{"formula": "Mo2S3", "space_group": "P2_1/m", "property": "relaxed structure and ground state", "method": {"name": "HSEsol", "program": "dft", "in_general": "The crystal is relaxed with density functional theory in a plane-wave PAW code, using HSEsol, a hybrid of PBEsol with a quarter of exact exchange at short range, with spin. DFT starts from a learned potential's guess (PET-MAD or PET-OMat) where that lies near the starting structure, and from the starting structure too where the guess goes far. A few collinear magnetic orders are tried wherever a moment survives, and the relaxation keeps the starting symmetry unless such an order lowers it. All this is at 0 K, for perfectly ordered crystals, without zero-point energy, spin–orbit coupling, a Hubbard U or long-range dispersion forces. Here r²SCAN relaxes each crystal first and searches its magnetic orders. HSEsol then relaxes it again on a coarser k-mesh, and its energy is corrected to the usual mesh by the change that r²SCAN shows between the two. In HSE06, where we tested it, that leaves an error of about 2 meV per atom in an insulator, and up to 20 in a metal. Where both functionals give a crystal no moments and a gap of over 0.15 eV, and r²SCAN shows that the coarser mesh displaces its structure, that is corrected in the same way.", "caveats": ["HSEsol keeps HSE06's screening length, which HSE06's authors chose partly by its agreement with 13 solids' measured band gaps."]}, "notes": ["HSEsol began from r²SCAN's result, and ran on a coarser k-mesh. Its energy is corrected to the usual mesh by the change that r²SCAN shows between the two, which in a metal leaves it uncertain by 5 to 20 meV per atom."], "structure": {"cell": {"a": 6.039, "b": 3.141, "c": 8.545, "beta": 102.47}, "sites": [["Mo", "2e", 0.1075, 0.25, 0.1251], ["Mo", "2e", 0.3131, 0.25, 0.5112], ["S", "2e", 0.5033, 0.25, 0.3018], ["S", "2e", 0.7245, 0.25, 0.0158], ["S", "2e", 0.9729, 0.25, 0.6572]], "relaxed_in": "HSEsol", "starting_structure": "a measured one from the Crystallography Open Database", "before_relaxation": {"space_group": "P2_1/m", "cell": {"a": 6.092, "b": 3.208, "c": 8.634, "beta": 102.43}, "sites": [["Mo", "2e", 0.108, 0.25, 0.132], ["Mo", "2e", 0.31, 0.25, 0.509], ["S", "2e", 0.505, 0.25, 0.303], ["S", "2e", 0.729, 0.25, 0.016], ["S", "2e", 0.963, 0.25, 0.661]]}}, "values": {"volume_Å3_per_atom": 15.83, "density_g_per_cm3": 6.04, "formation_energy_eV_per_atom": -0.844, "band_gap_eV": 0.0, "magnetic_order": "ferromagnetic", "net_spin_moment_μB_per_formula_unit": 0.34, "largest_atomic_spin_moment_μB": 0.15}, "measured": ["Measured at an unlisted temperature: a = 6.092 Å, b = 3.208 Å, c = 8.634 Å and β = 102.43° (Journal of Solid State Chemistry 2, 188, 1970; COD 1527605). The relaxed volume is 4.0% smaller. In the measured cell, the relaxed fractional coordinates put every atom within 0.08 Å of its measured place."], "notes_on_the_results": {"notes": ["Relaxed Mo₂S₃: space group P2_1/m, 10 atoms in the primitive cell, 15.83 Å³ per atom, 6.04 g/cm³", "Neighbours: Mo1 has 6 S at 2.30 to 2.56 Å and 4 Mo (2 at 2.74 and 2 at 3.14 Å) [MoS₆ octahedron, uneven bonds, angles 76 to 108°]. Mo2 has 6 S at 2.33 to 2.62 Å and 4 Mo (2 at 2.79 and 2 at 3.14 Å) [MoS₆ octahedron, uneven bonds, angles 76 to 107°]. S1 has 4 Mo (1 at 2.33, 2 at 2.34 and 1 at 2.54 Å). S2 has 3 Mo (1 at 2.30 and 2 at 2.34 Å). S3 has 5 Mo (2 at 2.54, 2 at 2.56 and 1 at 2.62 Å).", "Formation energy: −0.844 eV per atom, from bcc Mo (space group Im-3m) and orthorhombic S₈ (space group Fddd).", "Magnetism: ferromagnetic, with a net moment of 0.34 μB per formula unit (μ₀M = 0.050 T). The moments within atomic spheres, whose radii are about 0.4 of each atom's shortest bond and so grow with it, are Mo1 0.15, Mo2 0.07 μB. This order is the lowest that a search in r²SCAN found from seven collinear starts. In r²SCAN itself, the state without moments lies 3.5 meV per magnetic atom above parallel spins.", "r²SCAN had relaxed the crystal to 16.70 Å³ per atom.", "Band gap (HSEsol): none, so it is a metal."]}, "run_times": {"this_calculation": ["r²SCAN single point, 4 runs (10 atoms): from 5 s (96 k-points) to 14 s (60 k-points, spin-polarised) on 4 vCPUs (AMD EPYC), summing to 34 s.", "r²SCAN single point, 13 runs: from 4 s (10 atoms, 192 k-points, spin-polarised, light settings) to 21 s (20 atoms, 96 k-points, spin-polarised, light settings) on 16 vCPUs, summing to 2.5 min.", "r²SCAN relaxation, 2 runs (10 atoms): 17 s (240 k-points, spin-polarised, 7 steps) and 18 s (528 k-points, 6 steps) on 16 vCPUs (AMD EPYC).", "r²SCAN+U single point, 8 runs (10 atoms): from 8 s to 38 s (both of those: 60 k-points, spin-polarised) on 4 vCPUs (AMD EPYC), summing to 2.0 min.", "r²SCAN+U single point, 32 runs (spin-polarised): from 6 s (10 atoms, 216 k-points, light settings) to 43 s (20 atoms, 96 k-points, light settings) on 16 vCPUs, summing to 7.3 min.", "r²SCAN+U search for the lowest filling of the orbitals (10 atoms, 18 k-points, spin-polarised, light settings): 92 s on 4 vCPUs (AMD EPYC).", "r²SCAN+U single point (10 atoms, 192 k-points, spin-polarised, light settings): 1.7 min on 16 vCPUs (AMD EPYC).", "HSEsol single point, 8 runs: from 39 s (10 atoms, 96 k-points) to 21 min (20 atoms, 48 k-points, spin-polarised) on 16 vCPUs, summing to 68 min.", "PBEsol+U single point, 10 runs (spin-polarised): from 4 s to 17 s (both of those: 10 atoms, 18 k-points) on 4 vCPUs (AMD EPYC), summing to 88 s.", "PBEsol+U search for the lowest filling of the orbitals, 2 runs (spin-polarised, light settings): 19 s (20 atoms, 15 k-points) and 57 s (10 atoms, 18 k-points) on 4 vCPUs (AMD EPYC).", "HSEsol relaxation, 2 runs (10 atoms, 96 k-points, 7 steps): 4.2 min and 34 min (spin-polarised) on 16 vCPUs (AMD EPYC).", "Together these used 32 vCPU-hours."]}}